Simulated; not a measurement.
{"formula": "Ba5Co4MnO14", "space_group": "P2_1", "property": "electric field gradients and quadrupole couplings", "method": {"name": "r²SCAN+U (U = 2.3 eV on Co and 1.7 eV on Mn)", "program": "dft", "known_error": "In our tests on 74 crystals, none a known magnet or with a U, 83 quadrupole couplings lay typically 10% from the measured ones, but small ones can be far off, and in four salts with nearly degenerate d orbitals Fe's Mössbauer splittings were mostly 1.6 to 3 times too large."}, "notes": ["The gradients are for atoms at rest. Vzz is the tensor's principal value of largest size. A coupling is the size of eQVzz/h, for the isotope's tabulated quadrupole moment Q (Stone, IAEA, INDC(NDS)-0833, 2021). A site's number counts its element's sites in the structure's order.", "The gradients are those of the magnetic state, whose order, uneven filling of the orbitals or slight distortion can give a site a gradient or an asymmetry that the structure's symmetry forbids. Where it makes a site's atoms differ, the largest is given. An NQR line leaves out the hyperfine field of that order, which would split it.", "The remaining notes are on the crystal's structure and ground state.", "In our tests on oxides, the gap in r²SCAN with a U missed measured ones by 0.5 eV on average, and was about as often too wide as too narrow.", "r²SCAN+U can choose the wrong magnetic order, or give one to a crystal that really has none."], "caution": "The crystal's structure or ground state is in some doubt; see the notes after the results.", "structure": {"cell": {"a": 9.826, "b": 5.675, "c": 11.912, "beta": 90.03}, "sites": [["Ba", "2a", 0.0781, 0, 0.2276], ["Ba", "2a", 0.0863, 0.997, 0.5766], ["Ba", "2a", 0.2521, 0.5189, 0.9981], ["Ba", "2a", 0.4121, 0.0012, 0.7699], ["Ba", "2a", 0.4195, 0.998, 0.423], ["Co", "2a", 0.0839, 0.9994, 0.861], ["Co", "2a", 0.2498, 0.4975, 0.4996], ["Co", "2a", 0.2504, 0.4987, 0.7068], ["Co", "2a", 0.4171, 0.0013, 0.1397], ["Mn", "2a", 0.2498, 0.4995, 0.2923], ["O", "2a", 0.0863, 0.9735, 0.0061], ["O", "2a", 0.0897, 0.5035, 0.1947], ["O", "2a", 0.1033, 0.4969, 0.6032], ["O", "2a", 0.1683, 0.7495, 0.7993], ["O", "2a", 0.1693, 0.2611, 0.8096], ["O", "2a", 0.1761, 0.7185, 0.3928], ["O", "2a", 0.1767, 0.2775, 0.3915], ["O", "2a", 0.3236, 0.2771, 0.6032], ["O", "2a", 0.3243, 0.7188, 0.602], ["O", "2a", 0.3295, 0.2629, 0.1923], ["O", "2a", 0.3306, 0.7463, 0.1987], ["O", "2a", 0.397, 0.4974, 0.3923], ["O", "2a", 0.4134, 0.5049, 0.8033], ["O", "2a", 0.4197, 0.9814, 0.9943]], "relaxed_in": "r²SCAN+U (U = 2.3 eV on Co and 1.7 eV on Mn)", "starting_structure": "a calculated one from the Materials Project"}, "values": {"sites": {"Ba1": {"Vzz_1e21_V_per_m2": -5.34, "asymmetry": 0.18, "isotope": "137Ba", "quadrupole_coupling_size_MHz": 30.5, "highest_NQR_line_MHz": 15.3}, "Ba2": {"Vzz_1e21_V_per_m2": 11.2, "asymmetry": 0.15, "isotope": "137Ba", "quadrupole_coupling_size_MHz": 63.8, "highest_NQR_line_MHz": 32.0}, "Ba3": {"Vzz_1e21_V_per_m2": -16.6, "asymmetry": 0.05, "isotope": "137Ba", "quadrupole_coupling_size_MHz": 94.9, "highest_NQR_line_MHz": 47.5}, "Ba4": {"Vzz_1e21_V_per_m2": -4.85, "asymmetry": 0.08, "isotope": "137Ba", "quadrupole_coupling_size_MHz": 27.7, "highest_NQR_line_MHz": 13.9}, "Ba5": {"Vzz_1e21_V_per_m2": 9.82, "asymmetry": 0.18, "isotope": "137Ba", "quadrupole_coupling_size_MHz": 56.0, "highest_NQR_line_MHz": 28.2}, "Co1": {"Vzz_1e21_V_per_m2": -6.98, "asymmetry": 0.16, "Vzz_axis": "towards a neighbouring O", "isotope": "59Co", "quadrupole_coupling_size_MHz": 70.9, "highest_NQR_line_MHz": 15.2}, "Co2": {"Vzz_1e21_V_per_m2": 0.96, "asymmetry": 0.04, "Vzz_axis": "along c", "isotope": "59Co", "quadrupole_coupling_size_MHz": 9.79, "highest_NQR_line_MHz": 2.1}, "Co3": {"Vzz_1e21_V_per_m2": 0.7, "asymmetry": 0.6, "Vzz_axis": "at 39° to its shortest bond (to O)", "isotope": "59Co", "quadrupole_coupling_size_MHz": 7.14, "highest_NQR_line_MHz": 1.47}, "Co4": {"Vzz_1e21_V_per_m2": -7.46, "asymmetry": 0.19, "Vzz_axis": "towards a neighbouring O", "isotope": "59Co", "quadrupole_coupling_size_MHz": 75.8, "highest_NQR_line_MHz": 16.2}, "Mn": {"Vzz_1e21_V_per_m2": -1.66, "asymmetry": 0.12, "isotope": "55Mn", "quadrupole_coupling_size_MHz": 13.2, "highest_NQR_line_MHz": 3.96}, "O1": {"Vzz_1e21_V_per_m2": 1.24, "asymmetry": 0.64, "isotope": "17O", "quadrupole_coupling_size_MHz": 0.769, "highest_NQR_line_MHz": 0.216}, "O2": {"Vzz_1e21_V_per_m2": 6.76, "asymmetry": 0.2, "isotope": "17O", "quadrupole_coupling_size_MHz": 4.18, "highest_NQR_line_MHz": 1.25}, "O3": {"Vzz_1e21_V_per_m2": -9.09, "asymmetry": 0.32, "isotope": "17O", "quadrupole_coupling_size_MHz": 5.62, "highest_NQR_line_MHz": 1.66}, "O4": {"Vzz_1e21_V_per_m2": 6.56, "asymmetry": 0.37, "isotope": "17O", "quadrupole_coupling_size_MHz": 4.06, "highest_NQR_line_MHz": 1.19}, "O5": {"Vzz_1e21_V_per_m2": 6.83, "asymmetry": 0.3, "isotope": "17O", "quadrupole_coupling_size_MHz": 4.23, "highest_NQR_line_MHz": 1.25}, "O6": {"Vzz_1e21_V_per_m2": -8.39, "asymmetry": 0.6, "isotope": "17O", "quadrupole_coupling_size_MHz": 5.19, "highest_NQR_line_MHz": 1.47}, "O7": {"Vzz_1e21_V_per_m2": -8.29, "asymmetry": 0.64, "isotope": "17O", "quadrupole_coupling_size_MHz": 5.13, "highest_NQR_line_MHz": 1.44}, "O8": {"Vzz_1e21_V_per_m2": -8.79, "asymmetry": 0.28, "isotope": "17O", "quadrupole_coupling_size_MHz": 5.44, "highest_NQR_line_MHz": 1.61}, "O9": {"Vzz_1e21_V_per_m2": -9.14, "asymmetry": 0.27, "isotope": "17O", "quadrupole_coupling_size_MHz": 5.66, "highest_NQR_line_MHz": 1.67}, "O10": {"Vzz_1e21_V_per_m2": 6.58, "asymmetry": 0.25, "isotope": "17O", "quadrupole_coupling_size_MHz": 4.07, "highest_NQR_line_MHz": 1.21}, "O11": {"Vzz_1e21_V_per_m2": 6.63, "asymmetry": 0.26, "isotope": "17O", "quadrupole_coupling_size_MHz": 4.11, "highest_NQR_line_MHz": 1.22}, "O12": {"Vzz_1e21_V_per_m2": -8.23, "asymmetry": 0.6, "isotope": "17O", "quadrupole_coupling_size_MHz": 5.09, "highest_NQR_line_MHz": 1.44}, "O13": {"Vzz_1e21_V_per_m2": 6.47, "asymmetry": 0.45, "isotope": "17O", "quadrupole_coupling_size_MHz": 4.0, "highest_NQR_line_MHz": 1.16}, "O14": {"Vzz_1e21_V_per_m2": 1.14, "asymmetry": 0.73, "isotope": "17O", "quadrupole_coupling_size_MHz": 0.704, "highest_NQR_line_MHz": 0.195}}}, "ground_state": {"method": "r²SCAN+U", "program": "dft", "energy_above_hull_meV_per_atom": 14, "magnetic_order": "ferrimagnetic", "kind_of_order_is_decided_in_this_method": false}, "notes_on_the_results": {"notes": ["By Löwdin's projections, Co1's d orbitals hold 6.92 electrons, and dxy + dx²−y² − (dxz + dyz)/2 − dz² is −0.09, with z along the axis of Vzz; Co2's d orbitals hold 7.32 electrons, and dxy + dx²−y² − (dxz + dyz)/2 − dz² is +0.12, with z along the axis of Vzz; Co4's d orbitals hold 6.92 electrons, and dxy + dx²−y² − (dxz + dyz)/2 − dz² is −0.11, with z along the axis of Vzz. These counts move charge from anions to cations, so they compare only between sites with like neighbours, and to about 0.03 electron. A positive imbalance makes Vzz more positive, but uneven p orbitals, which aren't counted, often outweigh it.", "The remaining notes are on the crystal's structure and ground state.", "The crystal's relaxation began in space group P2_1/m with 48 atoms in the primitive cell, and didn't keep that symmetry.", "Started from a learned potential's guess instead, DFT relaxes the crystal into another form, with space group P2_1 and 13.84 Å³ per atom, which is 6 meV per atom lower, and which the energy above the hull doesn't count.", "The magnetic order is undecided, since the lowest states are too close to rank with confidence.", "The gap depends on the order: in r²SCAN+U and on the same k-points, another state, with opposed spins and no net moment, has a gap that is 0.07 eV wider."]}, "run_times": {"this_property": ["r²SCAN+U single point with electric field gradients (48 atoms, 72 k-points, spin-polarised): 15 min on 16 vCPUs (Intel Xeon).", "r²SCAN+U single point (48 atoms, 72 k-points, spin-polarised): 19 min on 16 vCPUs (Intel Xeon).", "Together these used 9.0 vCPU-hours."]}}